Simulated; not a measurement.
{"series": "SiBr2(CH3)2* → SiBr(CH3)2* + Br*, on the clean faces of conductors", "what_changes": "the face", "about": "These values are gathered from the members' own records, and the series may have further members that aren't given here. A pair of members is compared in the methods that have both. The methods disagree on it if two put it in opposite orders, each by more than any stated margin, and it's otherwise too close to tell if one is within that margin. Signs are counted likewise. A percentage is null where the mean size is within the margin. Agreement between methods doesn't show that they're right.", "quantities": [{"quantity": "the reaction's energy, in eV", "methods_and_checks": ["Plane-wave PAW DFT. rev-vdW-DF2 made the structures and vibrations, from starts that learned potentials proposed, and r²SCAN+rVV10, optB88-vdW and RPBE are single points on those structures. optB88-vdW is close kin to rev-vdW-DF2, so their agreement shows little, and RPBE has no dispersion, so it binds large fragments too weakly. A star marks what is adsorbed. Each fragment is alone in its cell on a clean face, where a film that grows is crowded and rough. Energies are electronic, with no zero-point energy unless they say so. Against 9 binding energies of H, O and small molecules on Ru, Rh and Ir, derived from measurements, the mean absolute error was 0.33 eV (29% of the mean size) in rev-vdW-DF2, 0.49 (43%) in r²SCAN+rVV10, 0.33 (29%) in optB88-vdW and 0.29 (25%) in RPBE. In rev-vdW-DF2, all of them were too strong. RPBE's error is mostly that of NH₃ and two alkanes, which it binds too weakly or not at all. In rev-vdW-DF2, 7 differences between them of over 0.2 eV (0.61 on average) were 25% off, and 100% had the right sign. So rev-vdW-DF2 missed our pass mark (0.2 eV and 25%, with differences under 50% off and 85% right in sign). Trends between faces are barely tested. No measured case had a halogen, a precursor or a large ligand, or was on Mo or a compound."], "members": [{"member": "Mo(110)", "note": "SiBr2(CH3)2* is taken as it lands from the gas, with no full bond from its Si to the slab. A form with one may be much lower, and may be the one in which it lands on another face.", "rev-vdW-DF2": -0.22, "r²SCAN+rVV10": -0.18, "optB88-vdW": -0.19, "RPBE": 0.18}, {"member": "W(110)", "note": "SiBr2(CH3)2* is taken as it lands from the gas, with no full bond from its Si to the slab. A form with one may be much lower, and may be the one in which it lands on another face.", "rev-vdW-DF2": 0.09, "r²SCAN+rVV10": 0.12, "optB88-vdW": 0.14, "RPBE": 0.51}], "agreement": {"margin": 0.05, "all methods but RPBE": {"on_each_member's_sign": {"agree": 2, "disagree": 0}, "on_each_pair's_order": {"agree": 1, "disagree": 0}}, "all methods": {"on_each_member's_sign": {"agree": 1, "disagree": 1}, "on_each_pair's_order": {"agree": 1, "disagree": 0}}, "r²SCAN+rVV10 against rev-vdW-DF2": {"on_each_member's_sign": {"agree": 2, "disagree": 0}, "on_each_pair's_order": {"agree": 1, "disagree": 0}, "mean_difference": 0.035, "mean_absolute_difference_as_percent_of_the_mean_size": 22.6, "mean_absolute_difference_in_changes_between_members_as_percent_of_their_mean_size": 3.2}, "optB88-vdW against rev-vdW-DF2": {"on_each_member's_sign": {"agree": 2, "disagree": 0}, "on_each_pair's_order": {"agree": 1, "disagree": 0}, "mean_difference": 0.04, "mean_absolute_difference_as_percent_of_the_mean_size": 25.8, "mean_absolute_difference_in_changes_between_members_as_percent_of_their_mean_size": 6.5}, "RPBE against rev-vdW-DF2": {"on_each_member's_sign": {"agree": 1, "disagree": 1}, "on_each_pair's_order": {"agree": 1, "disagree": 0}, "mean_difference": 0.41, "mean_absolute_difference_as_percent_of_the_mean_size": 264.5, "mean_absolute_difference_in_changes_between_members_as_percent_of_their_mean_size": 6.5}}}, {"quantity": "the barrier, as the rise from the reactants to the highest of them, the top and the products, in eV", "methods_and_checks": ["Plane-wave PAW DFT. rev-vdW-DF2 made the structures and vibrations, from starts that learned potentials proposed, and r²SCAN+rVV10, optB88-vdW and RPBE are single points on those structures. optB88-vdW is close kin to rev-vdW-DF2, so their agreement shows little, and RPBE has no dispersion, so it binds large fragments too weakly. A star marks what is adsorbed. Each fragment is alone in its cell on a clean face, where a film that grows is crowded and rough. Energies are electronic, with no zero-point energy unless they say so. Against 15 barriers of small molecules on Ru, Rh, Ir and NiAl, derived from measurements (three are those of functionals that match molecular beams, one of them RPBE), the mean absolute error was 0.41 eV (46% of the mean size) in rev-vdW-DF2, 0.50 (55%) in r²SCAN+rVV10, 0.35 (39%) in optB88-vdW and 0.16 (18%) in RPBE. On average rev-vdW-DF2 put the 7 from the gas 0.56 eV (77%) too low, the 5 splittings on the surface 0.29 eV (31%) too low and the 3 recombinations 0.28 eV (22%) too high. In rev-vdW-DF2, 29 differences between them of over 0.2 eV (0.87 on average) were 58% off, and 86% had the right sign. So rev-vdW-DF2 missed our pass mark (0.2 eV and 25%, with differences under 50% off and 85% right in sign). RPBE met it. Trends between faces are barely tested. No measured case had a halogen, a precursor or a large ligand, or was on Mo or a silicide."], "members": [{"member": "Mo(110)", "note": "SiBr2(CH3)2* is taken as it lands from the gas, with no full bond from its Si to the slab. A form with one may be much lower, and may be the one in which it lands on another face. ", "rev-vdW-DF2": 0.15, "r²SCAN+rVV10": 0.2, "optB88-vdW": 0.19, "RPBE": 0.3}, {"member": "W(110)", "note": "SiBr2(CH3)2* is taken as it lands from the gas, with no full bond from its Si to the slab. A form with one may be much lower, and may be the one in which it lands on another face. ", "rev-vdW-DF2": 0.27, "r²SCAN+rVV10": 0.29, "optB88-vdW": 0.32, "RPBE": 0.51}], "agreement": {"margin": 0.05, "all methods but RPBE": {"on_each_member's_sign": {"agree": 2, "disagree": 0}, "on_each_pair's_order": {"agree": 1, "disagree": 0}}, "all methods": {"on_each_member's_sign": {"agree": 2, "disagree": 0}, "on_each_pair's_order": {"agree": 1, "disagree": 0}}, "r²SCAN+rVV10 against rev-vdW-DF2": {"on_each_member's_sign": {"agree": 2, "disagree": 0}, "on_each_pair's_order": {"agree": 1, "disagree": 0}, "mean_difference": 0.035, "mean_absolute_difference_as_percent_of_the_mean_size": 16.7, "mean_absolute_difference_in_changes_between_members_as_percent_of_their_mean_size": 25.0}, "optB88-vdW against rev-vdW-DF2": {"on_each_member's_sign": {"agree": 2, "disagree": 0}, "on_each_pair's_order": {"agree": 1, "disagree": 0}, "mean_difference": 0.045, "mean_absolute_difference_as_percent_of_the_mean_size": 21.4, "mean_absolute_difference_in_changes_between_members_as_percent_of_their_mean_size": 8.3}, "RPBE against rev-vdW-DF2": {"on_each_member's_sign": {"agree": 2, "disagree": 0}, "on_each_pair's_order": {"agree": 1, "disagree": 0}, "mean_difference": 0.195, "mean_absolute_difference_as_percent_of_the_mean_size": 92.9, "mean_absolute_difference_in_changes_between_members_as_percent_of_their_mean_size": 75.0}}}]}